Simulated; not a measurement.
{"formula": "Cs3Pu2O7", "space_group": "I4/mmm", "property": "relaxed structure and formation energy", "method": {"name": "r²SCAN", "program": "dft", "known_error": "On compounds of Pa to Cm in our tests, with or without rVV10, it missed over 50 measured formation enthalpies by 0.07 to 0.08 eV per atom and 147 volumes by 2.2% on average."}, "notes": ["A learned potential took the relaxation's first steps, and DFT finished it. No distortion of lower symmetry was looked for, except any that an order of spins or orbitals brings, so the crystal may be unstable against one.", "The values with spin–orbit coupling rest on a further run, with no atom moved and the spins started along c. All the others leave it out. With Pa to Cm we haven't tested the coupling's effect on the formation energy against measurement, and it can differ much between functionals and between programs.", "The hull is built from a list of measured and predicted phases of these elements, in the same method. Most of those were relaxed by a learned potential and then loosely by DFT, which in a few left the potential's cell as it was.", "In our tests the cohesive energies of Th to Cm missed by up to 1 eV per atom.", "The density takes Pu's mass number as 244.", "The states at the Fermi level are averaged over about 0.1 eV.", "A label such as Cs1 counts that element's sites, in the structure's order.", "The formation energy is relative to bcc Cs, distorted δ-Pu (not its usual form, antiferromagnetic in r²SCAN, unlike the real metal) and O₂ molecules.", "Our list of phases has no other structure of this formula, so none was compared.", "A partly filled 5f shell has several states in r²SCAN, and a calculation can end in one that is up to 0.1 eV per atom above the lowest, with another gap and another ranking of the magnetic orders.", "The moments on plutonium are the spins alone, without the orbital moment, which opposes the spin and is usually as large or larger. The real moments on plutonium, and their order, may be quite different, or they may vanish.", "Plutonium has no stable isotope, so this crystal is radioactive.", "r²SCAN can give a metal moments that are too large, or that the real one lacks, and can choose the wrong order."], "caution": "Some of these results are doubtful; see the notes after them.", "values": {"formation_energy_eV_per_atom": -2.505, "energy_above_hull_meV_per_atom": 90, "cohesive_energy_eV_per_atom": 4.87, "band_gap_eV": 0.0, "states_at_fermi_level_per_eV_per_atom": 0.27, "unenhanced_sommerfeld_coefficient_mJ_per_K2_per_mol_of_atoms": 0.63, "density_g_per_cm3": 7.36, "volume_Å3_per_atom": 18.79, "magnetic_order": "antiferromagnetic", "kind_of_order_is_decided_in_this_method": false, "net_moment_μB_per_formula_unit": 0.0, "formation_energy_with_spin_orbit_eV_per_atom": -2.569, "band_gap_with_spin_orbit_eV": 0.0, "states_at_fermi_level_with_spin_orbit_per_eV_per_atom": 0.26, "dimensions_of_bonding": 3, "is_polar": false, "nearest_neighbours_Å": {"Pu–O": 1.92, "Cs–O": 3.09}, "neighbours": {"Cs1": "12 O at 3.09 Å [CsO₁₂ cuboctahedron]", "Cs2": "9 O (4 at 3.12, 4 at 3.17 and 1 at 3.27 Å)", "Pu": "6 O (1 at 1.92, 1 at 2.15 and 4 at 2.18 Å) [PuO₆ octahedron, uneven bonds]", "O1": "2 Pu at 2.15 Å (180° apart) and 4 Cs at 3.09 Å", "O2": "1 Pu at 1.92 Å and 5 Cs (4 at 3.12 and 1 at 3.27 Å)", "O3": "2 Pu at 2.18 Å (178° apart) and 4 Cs (2 at 3.09 and 2 at 3.17 Å)"}, "shortest_distances_of_other_pairs_Å": {"Cs–Pu": 3.76}, "lowest_mixture_of_other_formulas": [{"formula": "Cs2PuO4", "space_group": "I4/mmm", "share_of_atoms": 0.875, "formation_energy_eV_per_atom": -2.454, "structure_is_from": "the Materials Project"}, {"formula": "PuO2", "space_group": "Fm-3m", "share_of_atoms": 0.125, "formation_energy_eV_per_atom": -3.581, "structure_is_from": "the Materials Project"}], "energy_above_that_mixture_meV_per_atom": 90}, "structure": {"cell": {"a": 4.368, "c": 23.633}, "sites": [["Cs", "2a", 0, 0, 0], ["Cs", "4e", 0, 0, 0.1897], ["Pu", "4e", 0, 0, 0.4091], ["O", "2b", 0, 0, 0.5], ["O", "4e", 0, 0, 0.328], ["O", "8g", 0, 0.5, 0.0926]], "relaxed_in": "r²SCAN", "before_relaxation": {"source": "a calculated one from the Alexandria database", "space_group": "I4/mmm", "cell": {"a": 4.376, "c": 24.145}, "sites": [["Cs", "2a", 0, 0, 0], ["Cs", "4e", 0, 0, 0.1889], ["Pu", "4e", 0, 0, 0.41], ["O", "2b", 0, 0, 0.5], ["O", "4e", 0, 0, 0.3292], ["O", "8g", 0, 0.5, 0.0913]]}}, "notes_on_the_results": {"notes": ["Through its 6 O, Pu shares corners with 5 Pu (Pu–O–Pu 178 to 180°). That count leaves out Cs.", "The magnetic order is undecided, since the lowest states are too close to rank with confidence.", "A distortion to a lower symmetry shifts atoms by up to 0.01 Å, which is averaged out in the structure that is given. Before that averaging, Pu has 6 O (1 at 1.92 and 5 at 2.15 to 2.20 Å).", "Its electrons could fill whole bands, but these overlap the next by at least 1.25 eV. r²SCAN puts the filled 5f levels of plutonium too high and the empty ones too low, which can close a gap. Such salts are usually insulators, so the real crystal may well have a gap."]}, "run_times": {"relaxation_and_ground_state": ["The learned potential PET-OMat, first guess at the structure, which DFT may not use (12 atoms): 10 s on 4 vCPUs (AMD EPYC).", "r²SCAN single point, 13 runs: from 16 s to 1.7 min (both of those: 12 atoms, 64 k-points, spin-polarised, light settings) on 4 vCPUs (Intel Xeon), summing to 8.5 min.", "r²SCAN single point, 22 runs (spin-polarised): from 25 s (24 atoms, 100 k-points, light settings) to 19 min (24 atoms, 225 k-points) on 16 vCPUs (Intel Xeon), summing to 52 min.", "r²SCAN relaxation, 7 runs (spin-polarised): from 75 s (12 atoms, 243 k-points, 7 steps) to 37 min (24 atoms, 120 k-points, 7 steps) on 16 vCPUs (Intel Xeon), summing to 1.8 h.", "r²SCAN single point with band energies (12 atoms, 450 k-points, bands at 256 k-points, spin-polarised): 4.1 min on 16 vCPUs (Intel Xeon).", "r²SCAN single point with density of states (12 atoms, 100 k-points, 800-point k-mesh for the density of states, spin-polarised): 83 s on 16 vCPUs (Intel Xeon).", "r²SCAN+SOC single point with density of states (12 atoms, 100 k-points, 800-point k-mesh for the density of states): 9.2 min on 16 vCPUs (Intel Xeon).", "Together these used 48 vCPU-hours."]}}